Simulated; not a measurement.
{"formula": "Ta2Nb4C3P3", "space_group": "C2/c", "property": "Bader charges", "method": {"name": "r²SCAN, with Bader's analysis of the density", "program": "our DFT code", "known_error": "In our tests on over 100 crystals, our DFT code's and VASP's mean charges of an element differed by 0.01 e in the median, and by about 0.3 e at most, in perchlorates, where our DFT code's match a calculation with all the electrons."}, "notes": ["A Bader charge is not an oxidation state: in a salt it's usually smaller, and in an alloy it also counts how the atoms share the space.", "Our own script averages the atoms' charges, and gives any maximum of the density on a bond between two like atoms of a non-metal or metalloid to those atoms.", "Electrons between the atoms, as in an electride, count as an atom's unless the density has a maximum there.", "The values leave out spin–orbit coupling."], "values": {"mean_charges_e": {"Ta": 1.72, "Nb": 1.54, "C": -1.9, "P": -1.3}, "mean_basin_volumes_Å3": {"Ta": 12.0, "Nb": 12.1, "C": 11.7, "P": 18.6}}, "structure": {"cell": {"a": 9.908, "b": 5.723, "c": 11.978, "beta": 106}, "sites": [["Ta", "8f", 0.0516, 0.0847, 0.9007], ["Nb", "8f", 0.1166, 0.4199, 0.0994], ["Nb", "8f", 0.2152, 0.415, 0.4006], ["C", "4c", 0.25, 0.25, 0], ["C", "8f", 0.0813, 0.244, 0.5001], ["P", "4e", 0, 0.5837, 0.25], ["P", "8f", 0.1664, 0.0834, 0.2496]], "relaxed_in": "r²SCAN", "starting_structure": "a calculated one from the Open Quantum Materials Database"}, "ground_state": {"method": "r²SCAN", "program": "our DFT code", "energy_above_hull_meV_per_atom": 31, "magnetic_order": "none"}, "run_times": {"this_property": ["Our DFT code, r²SCAN single point with Bader charges (24 atoms, 288 k-points): 35 s on 16 vCPUs (AMD EPYC)."]}}